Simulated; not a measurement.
{"formula": "AgScP2Se6", "space_group": "P-31c", "property": "shifts of the vibrations at Γ with pressure", "method": {"name": "harmonic modes at Γ, from force constants by displacements in r²SCAN+rVV10, in cells with 2% less and more volume, with the shape and atoms relaxed", "program": "The DFT code, with our own scripts for the modes and their slopes", "known_error": "In our tests on 14 insulators without moments, half of 62 measured slopes, all under 10 cm⁻¹ per GPa, were met within 0.4, and nine in ten within 1.1."}, "notes": ["A Grüneisen parameter is −d ln ν/d ln V, and a slope is that times the frequency over the bulk modulus, both at zero pressure and 0 K.", "Under 50 cm⁻¹ neither a Grüneisen parameter nor a slope counts as a value, since a small error in the forces can change them much.", "In our tests, two codes' Grüneisen parameters differed by up to 0.15 for lines above 170 cm⁻¹, and mostly by up to 0.4 for those from 90 to 150, and none under 90 was compared. For a line near 90 cm⁻¹ that pressure softens fast, they were −5.9 and −4.4.", "Polar modes are taken at their transverse frequencies.", "The remaining notes are on the crystal's structure and ground state.", "r²SCAN+rVV10 puts Cu's and Ag's filled d levels too high, so such a compound's gap is typically 0.6 to 1.1 eV too narrow, and can close."], "values": {"highest_mode_slope_cm-1_per_GPa": 2.5, "highest_mode_gruneisen_parameter": 0.12, "least_gruneisen_parameter_of_modes_from_50_cm-1": -0.1, "modes": [{"frequency_cm-1": 23, "symmetry": "Eg", "allowed_in": "Raman", "gruneisen_parameter": null, "slope_cm-1_per_GPa": null, "kinetic_energy_and_motion": "Se 46%, Ag 44%"}, {"frequency_cm-1": 31, "symmetry": "A2g", "allowed_in": "neither Raman nor infrared", "gruneisen_parameter": null, "slope_cm-1_per_GPa": null, "kinetic_energy_and_motion": "Ag 78%, Se 21%"}, {"frequency_cm-1": 32, "symmetry": "A2u", "allowed_in": "infrared", "gruneisen_parameter": null, "slope_cm-1_per_GPa": null, "kinetic_energy_and_motion": "Ag 62%, Se 31%"}, {"frequency_cm-1": 35, "symmetry": "Eu", "allowed_in": "infrared", "gruneisen_parameter": null, "slope_cm-1_per_GPa": null, "kinetic_energy_and_motion": "Ag 79%, Se 16%; stretches Ag–Se"}, {"frequency_cm-1": 37, "symmetry": "Eg", "allowed_in": "Raman", "gruneisen_parameter": null, "slope_cm-1_per_GPa": null, "kinetic_energy_and_motion": "Ag 51%, Se 38%; stretches Ag–Se"}, {"frequency_cm-1": 45, "symmetry": "A2g", "allowed_in": "neither Raman nor infrared", "gruneisen_parameter": null, "slope_cm-1_per_GPa": null, "kinetic_energy_and_motion": "Se 77%; shifts P₂Se₆ groups"}, {"frequency_cm-1": 76, "symmetry": "Eu", "allowed_in": "infrared", "gruneisen_parameter": 1.2, "slope_cm-1_per_GPa": 3.7, "kinetic_energy_and_motion": "Se 95%; turns P₂Se₆ groups"}, {"frequency_cm-1": 77, "symmetry": "Eg", "allowed_in": "Raman", "gruneisen_parameter": 1.4, "slope_cm-1_per_GPa": 4.4, "kinetic_energy_and_motion": "Se 96%; turns P₂Se₆ groups"}, {"frequency_cm-1": 84, "symmetry": "A2u", "allowed_in": "infrared", "gruneisen_parameter": 1.4, "slope_cm-1_per_GPa": 5.0, "kinetic_energy_and_motion": "Se 72%, Ag 21%; turns P₂Se₆ groups"}, {"frequency_cm-1": 89, "symmetry": "A2g", "allowed_in": "neither Raman nor infrared", "gruneisen_parameter": 2.0, "slope_cm-1_per_GPa": 7.4, "kinetic_energy_and_motion": "Se 76%, Ag 20%; turns P₂Se₆ groups"}, {"frequency_cm-1": 105, "symmetry": "A1u", "allowed_in": "neither Raman nor infrared", "gruneisen_parameter": 1.0, "slope_cm-1_per_GPa": 4.3, "kinetic_energy_and_motion": "Se 100%; bends P₂Se₆ groups"}, {"frequency_cm-1": 107, "symmetry": "A1g", "allowed_in": "Raman", "gruneisen_parameter": 1.2, "slope_cm-1_per_GPa": 5.2, "kinetic_energy_and_motion": "Se 100%; bends P₂Se₆ groups"}, {"frequency_cm-1": 114, "symmetry": "Eu", "allowed_in": "infrared", "gruneisen_parameter": -0.1, "slope_cm-1_per_GPa": -0.3, "kinetic_energy_and_motion": "Se 88%; bends P₂Se₆ groups"}, {"frequency_cm-1": 115, "symmetry": "Eg", "allowed_in": "Raman", "gruneisen_parameter": 0.7, "slope_cm-1_per_GPa": 3.1, "kinetic_energy_and_motion": "Se 91%; bends P₂Se₆ groups"}, {"frequency_cm-1": 118, "symmetry": "Eu", "allowed_in": "infrared", "gruneisen_parameter": 0.9, "slope_cm-1_per_GPa": 4.3, "kinetic_energy_and_motion": "Se 94%; bends P₂Se₆ groups"}, {"frequency_cm-1": 118, "symmetry": "Eg", "allowed_in": "Raman", "gruneisen_parameter": 0.3, "slope_cm-1_per_GPa": 1.5, "kinetic_energy_and_motion": "Se 89%; bends P₂Se₆ groups"}, {"frequency_cm-1": 145, "symmetry": "Eg", "allowed_in": "Raman", "gruneisen_parameter": 0.2, "slope_cm-1_per_GPa": 0.9, "kinetic_energy_and_motion": "Se 86%; bends P₂Se₆ groups"}, {"frequency_cm-1": 145, "symmetry": "A2g", "allowed_in": "neither Raman nor infrared", "gruneisen_parameter": 0.0, "slope_cm-1_per_GPa": 0.2, "kinetic_energy_and_motion": "Se 54%, P 31%; bends P₂Se₆ groups"}, {"frequency_cm-1": 145, "symmetry": "Eu", "allowed_in": "infrared", "gruneisen_parameter": 0.2, "slope_cm-1_per_GPa": 1.4, "kinetic_energy_and_motion": "Se 89%; bends P₂Se₆ groups"}, {"frequency_cm-1": 148, "symmetry": "A2u", "allowed_in": "infrared", "gruneisen_parameter": 0.3, "slope_cm-1_per_GPa": 1.9, "kinetic_energy_and_motion": "Se 55%, P 29%; bends P₂Se₆ groups"}, {"frequency_cm-1": 151, "symmetry": "A1u", "allowed_in": "neither Raman nor infrared", "gruneisen_parameter": 0.2, "slope_cm-1_per_GPa": 1.6, "kinetic_energy_and_motion": "Se 99%; bends P₂Se₆ groups"}, {"frequency_cm-1": 155, "symmetry": "A1g", "allowed_in": "Raman", "gruneisen_parameter": 0.7, "slope_cm-1_per_GPa": 4.2, "kinetic_energy_and_motion": "Se 99%; bends P₂Se₆ groups"}, {"frequency_cm-1": 159, "symmetry": "Eu", "allowed_in": "infrared", "gruneisen_parameter": 0.1, "slope_cm-1_per_GPa": 1.0, "kinetic_energy_and_motion": "Se 92%; bends P₂Se₆ groups"}, {"frequency_cm-1": 160, "symmetry": "Eg", "allowed_in": "Raman", "gruneisen_parameter": 0.3, "slope_cm-1_per_GPa": 1.9, "kinetic_energy_and_motion": "Se 93%; bends P₂Se₆ groups"}, {"frequency_cm-1": 218, "symmetry": "A1g", "allowed_in": "Raman", "gruneisen_parameter": 0.23, "slope_cm-1_per_GPa": 2.1, "kinetic_energy_and_motion": "Se 97%"}, {"frequency_cm-1": 219, "symmetry": "A1u", "allowed_in": "neither Raman nor infrared", "gruneisen_parameter": 0.28, "slope_cm-1_per_GPa": 2.6, "kinetic_energy_and_motion": "Se 97%"}, {"frequency_cm-1": 225, "symmetry": "Eu", "allowed_in": "infrared", "gruneisen_parameter": 0.45, "slope_cm-1_per_GPa": 4.2, "kinetic_energy_and_motion": "Sc 75%, Se 24%; stretches Sc–Se"}, {"frequency_cm-1": 227, "symmetry": "Eg", "allowed_in": "Raman", "gruneisen_parameter": 0.51, "slope_cm-1_per_GPa": 4.8, "kinetic_energy_and_motion": "Sc 74%, Se 26%; stretches Sc–Se"}, {"frequency_cm-1": 259, "symmetry": "A2u", "allowed_in": "infrared", "gruneisen_parameter": 0.36, "slope_cm-1_per_GPa": 3.9, "kinetic_energy_and_motion": "Sc 47%, Se 44%; stretches Sc–Se"}, {"frequency_cm-1": 262, "symmetry": "A2g", "allowed_in": "neither Raman nor infrared", "gruneisen_parameter": 0.39, "slope_cm-1_per_GPa": 4.2, "kinetic_energy_and_motion": "Se 44%, Sc 44%; stretches Sc–Se"}, {"frequency_cm-1": 323, "symmetry": "A2u", "allowed_in": "infrared", "gruneisen_parameter": 0.15, "slope_cm-1_per_GPa": 1.9, "kinetic_energy_and_motion": "P 48%, Se 29%, Sc 23%; stretches P–Se symmetrically"}, {"frequency_cm-1": 326, "symmetry": "A2g", "allowed_in": "neither Raman nor infrared", "gruneisen_parameter": 0.12, "slope_cm-1_per_GPa": 1.6, "kinetic_energy_and_motion": "P 45%, Se 28%, Sc 27%; stretches Sc–Se"}, {"frequency_cm-1": 435, "symmetry": "Eu", "allowed_in": "infrared", "gruneisen_parameter": 0.17, "slope_cm-1_per_GPa": 3.1, "kinetic_energy_and_motion": "P 81%, Se 19%; stretches P–Se antisymmetrically"}, {"frequency_cm-1": 435, "symmetry": "Eg", "allowed_in": "Raman", "gruneisen_parameter": 0.19, "slope_cm-1_per_GPa": 3.5, "kinetic_energy_and_motion": "P 80%, Se 19%; stretches P–Se antisymmetrically"}, {"frequency_cm-1": 442, "symmetry": "Eg", "allowed_in": "Raman", "gruneisen_parameter": 0.13, "slope_cm-1_per_GPa": 2.5, "kinetic_energy_and_motion": "P 84%; stretches P–Se antisymmetrically"}, {"frequency_cm-1": 444, "symmetry": "Eu", "allowed_in": "infrared", "gruneisen_parameter": 0.15, "slope_cm-1_per_GPa": 2.7, "kinetic_energy_and_motion": "P 85%; stretches P–Se antisymmetrically"}, {"frequency_cm-1": 483, "symmetry": "A1g", "allowed_in": "Raman", "gruneisen_parameter": 0.1, "slope_cm-1_per_GPa": 2.0, "kinetic_energy_and_motion": "P 96%; stretches P–Se symmetrically"}, {"frequency_cm-1": 484, "symmetry": "A1u", "allowed_in": "neither Raman nor infrared", "gruneisen_parameter": 0.12, "slope_cm-1_per_GPa": 2.5, "kinetic_energy_and_motion": "P 96%; stretches P–Se symmetrically"}], "bulk_modulus_GPa": 24, "percent_change_of_axes_for_1_percent_of_volume": {"a": 0.14, "c": 0.71}}, "structure": {"cell": {"a": 6.465, "c": 13.42}, "sites": [["Ag", "2c", "1/3", "2/3", 0.25], ["Sc", "2a", 0, 0, 0.25], ["P", "4f", "1/3", "2/3", 0.6668], ["Se", "12i", 0.0212, 0.3308, 0.6194]], "relaxed_in": "r²SCAN+rVV10", "starting_structure": "a calculated one from the Materials Project"}, "ground_state": {"method": "r²SCAN+rVV10", "program": "dft", "energy_above_hull_meV_per_atom": 0, "magnetic_order": "none"}, "notes_on_the_results": {"notes": ["A separate calculation of its harmonic spectrum, by frozen waves, found no imaginary mode at its own wavevectors."]}, "run_times": {"this_property": ["r²SCAN+rVV10 relaxation in a fixed cell, 5 runs (20 atoms, 108 k-points): from 14 s (2 steps) to 28 s (5 steps) on 16 vCPUs (AMD EPYC), summing to 1.7 min.", "r²SCAN+rVV10 finite-difference Γ-point phonons with their ground state, 3 runs (20 atoms, 48 k-points): 88 s to 2.4 min each on 16 vCPUs (AMD EPYC), summing to 6.2 min.", "Together these used 2.1 vCPU-hours."]}}